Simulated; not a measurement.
{"series": "A free film of a compound in the phase antipolar orthorhombic (Pbca) with (100) faces, 6 layers of cations thick, with its lattice free, bare", "what_changes": "the compound", "about": "These values are gathered from the members' own records, and the series may have further members that aren't given here. A pair of members is compared in the methods that have both. The methods disagree on it if two put it in opposite orders, each by more than any stated margin, and it's otherwise too close to tell if one is within that margin. Signs are counted likewise. A percentage is null where the mean size is within the margin. Agreement between methods doesn't show that they're right.", "quantities": [{"quantity": "the mean surface energy of its two faces, in J/m²", "methods_and_checks": ["Single points, in VASP unless another code is named, on r²SCAN+rVV10 structures that the learned potential PET-MAD searched, at 0 K with static nuclei. One-shot HSE06 is HSE06's energy and levels on r²SCAN+rVV10's orbitals, without self-consistency. r²SCAN+rVV10's bare surface energies, as means over Wulff shapes, against 17 measured on oxides, nearly all by calorimetry on powders: 28% off on average (our mark is 25%), and 7 are too large in size; the changes between them are 79% off (mark 50%), and 37 of 49 go the right way. This missed our marks. The measurements disagree too: monoclinic ZrO2 has 3.45 J/m² by its heat of solution (Radha et al., 2009), and 1.93 by that of adsorbing water (Drazin and Castro, 2015). r²SCAN+rVV10's shifts of the outer atoms, against 18 from diffraction on TiO2, Al2O3, MgO and ZnO: 64% off on average (our mark is 40%), and 12 are too large in size; 16 of 18 have the right sign. This missed our marks. A search with twice the effort, from another seed, found a lower form, by over 0.02 J/m², in 0 of 40 bare films that keep their phase. The largest gain was 0.00 J/m², or 0% of their mean surface energy. The records give the forms so found, but a film with no such start may have missed as much."], "members": [{"member": "HfO2", "note": "It isn't the lowest form, as even at the crystal's own lattice a film that we count as having left this phase lies 0.35 J/m² lower in r²SCAN+rVV10.", "r²SCAN+rVV10": 2.356, "r²SCAN": 2.092, "PBEsol": 1.934, "LDA": 2.166, "one-shot HSE06": 1.938, "HSE06": 1.932}, {"member": "ZrO2", "note": "It isn't the lowest form, as even at the crystal's own lattice a film that we count as having left this phase lies 0.31 J/m² lower in r²SCAN+rVV10.", "r²SCAN+rVV10": 2.102, "r²SCAN": 1.855, "PBEsol": 1.712, "LDA": 1.951, "one-shot HSE06": 1.733, "HSE06": 1.729}, {"member": "Hf0.5Zr0.5O2", "note": "It isn't the lowest form, as even at the crystal's own lattice a film that we count as having left this phase lies 0.34 J/m² lower in r²SCAN+rVV10.", "r²SCAN+rVV10": 2.218, "r²SCAN": 1.962, "PBEsol": 1.815, "LDA": 2.052, "one-shot HSE06": 1.828, "HSE06": 1.823}], "agreement": {"margin": 0.02, "all methods": {"on_each_member's_sign": {"agree": 3, "disagree": 0}, "on_each_pair's_order": {"agree": 3, "disagree": 0}}, "r²SCAN against r²SCAN+rVV10": {"on_each_member's_sign": {"agree": 3, "disagree": 0}, "on_each_pair's_order": {"agree": 3, "disagree": 0}, "mean_difference": -0.256, "mean_absolute_difference_as_percent_of_the_mean_size": 11.5, "mean_absolute_difference_in_changes_between_members_as_percent_of_their_mean_size": 6.7}, "PBEsol against r²SCAN+rVV10": {"on_each_member's_sign": {"agree": 3, "disagree": 0}, "on_each_pair's_order": {"agree": 3, "disagree": 0}, "mean_difference": -0.405, "mean_absolute_difference_as_percent_of_the_mean_size": 18.2, "mean_absolute_difference_in_changes_between_members_as_percent_of_their_mean_size": 12.6}, "LDA against r²SCAN+rVV10": {"on_each_member's_sign": {"agree": 3, "disagree": 0}, "on_each_pair's_order": {"agree": 3, "disagree": 0}, "mean_difference": -0.169, "mean_absolute_difference_as_percent_of_the_mean_size": 7.6, "mean_absolute_difference_in_changes_between_members_as_percent_of_their_mean_size": 15.4}, "one-shot HSE06 against r²SCAN+rVV10": {"on_each_member's_sign": {"agree": 3, "disagree": 0}, "on_each_pair's_order": {"agree": 3, "disagree": 0}, "mean_difference": -0.392, "mean_absolute_difference_as_percent_of_the_mean_size": 17.6, "mean_absolute_difference_in_changes_between_members_as_percent_of_their_mean_size": 19.3}, "HSE06 against r²SCAN+rVV10": {"on_each_member's_sign": {"agree": 3, "disagree": 0}, "on_each_pair's_order": {"agree": 3, "disagree": 0}, "mean_difference": -0.397, "mean_absolute_difference_as_percent_of_the_mean_size": 17.9, "mean_absolute_difference_in_changes_between_members_as_percent_of_their_mean_size": 20.1}}}, {"quantity": "the film's energy over the compound's usual crystal, in meV per cation", "methods_and_checks": ["Single points, in VASP unless another code is named, on r²SCAN+rVV10 structures that the learned potential PET-MAD searched, at 0 K with static nuclei. One-shot HSE06 is HSE06's energy and levels on r²SCAN+rVV10's orbitals, without self-consistency. r²SCAN+rVV10's bare surface energies, as means over Wulff shapes, against 17 measured on oxides, nearly all by calorimetry on powders: 28% off on average (our mark is 25%), and 7 are too large in size; the changes between them are 79% off (mark 50%), and 37 of 49 go the right way. This missed our marks. The measurements disagree too: monoclinic ZrO2 has 3.45 J/m² by its heat of solution (Radha et al., 2009), and 1.93 by that of adsorbing water (Drazin and Castro, 2015). r²SCAN+rVV10's shifts of the outer atoms, against 18 from diffraction on TiO2, Al2O3, MgO and ZnO: 64% off on average (our mark is 40%), and 12 are too large in size; 16 of 18 have the right sign. This missed our marks. A search with twice the effort, from another seed, found a lower form, by over 0.02 J/m², in 0 of 40 bare films that keep their phase. The largest gain was 0.00 J/m², or 0% of their mean surface energy. The records give the forms so found, but a film with no such start may have missed as much."], "members": [{"member": "HfO2", "note": "It isn't the lowest form, as even at the crystal's own lattice a film that we count as having left this phase lies 0.35 J/m² lower in r²SCAN+rVV10.", "r²SCAN+rVV10": 668.5, "r²SCAN": 616.3, "PBEsol": 571.2, "LDA": 621.5, "one-shot HSE06": 587.1, "HSE06": 586.2}, {"member": "ZrO2", "note": "It isn't the lowest form, as even at the crystal's own lattice a film that we count as having left this phase lies 0.31 J/m² lower in r²SCAN+rVV10.", "r²SCAN+rVV10": 606.1, "r²SCAN": 556.2, "PBEsol": 517.7, "LDA": 569.5, "one-shot HSE06": 537.0, "HSE06": 536.6}, {"member": "Hf0.5Zr0.5O2", "note": "It isn't the lowest form, as even at the crystal's own lattice a film that we count as having left this phase lies 0.34 J/m² lower in r²SCAN+rVV10.", "r²SCAN+rVV10": 633.6, "r²SCAN": 582.4, "PBEsol": 541.6, "LDA": 593.0, "one-shot HSE06": 559.1, "HSE06": 558.4}], "agreement": {"margin": 3.0, "all methods": {"on_each_member's_sign": {"agree": 3, "disagree": 0}, "on_each_pair's_order": {"agree": 3, "disagree": 0}}, "r²SCAN against r²SCAN+rVV10": {"on_each_member's_sign": {"agree": 3, "disagree": 0}, "on_each_pair's_order": {"agree": 3, "disagree": 0}, "mean_difference": -51.1, "mean_absolute_difference_as_percent_of_the_mean_size": 8.0, "mean_absolute_difference_in_changes_between_members_as_percent_of_their_mean_size": 3.7}, "PBEsol against r²SCAN+rVV10": {"on_each_member's_sign": {"agree": 3, "disagree": 0}, "on_each_pair's_order": {"agree": 3, "disagree": 0}, "mean_difference": -92.6, "mean_absolute_difference_as_percent_of_the_mean_size": 14.6, "mean_absolute_difference_in_changes_between_members_as_percent_of_their_mean_size": 14.3}, "LDA against r²SCAN+rVV10": {"on_each_member's_sign": {"agree": 3, "disagree": 0}, "on_each_pair's_order": {"agree": 3, "disagree": 0}, "mean_difference": -41.4, "mean_absolute_difference_as_percent_of_the_mean_size": 6.5, "mean_absolute_difference_in_changes_between_members_as_percent_of_their_mean_size": 16.7}, "one-shot HSE06 against r²SCAN+rVV10": {"on_each_member's_sign": {"agree": 3, "disagree": 0}, "on_each_pair's_order": {"agree": 3, "disagree": 0}, "mean_difference": -75.0, "mean_absolute_difference_as_percent_of_the_mean_size": 11.8, "mean_absolute_difference_in_changes_between_members_as_percent_of_their_mean_size": 19.7}, "HSE06 against r²SCAN+rVV10": {"on_each_member's_sign": {"agree": 3, "disagree": 0}, "on_each_pair's_order": {"agree": 3, "disagree": 0}, "mean_difference": -75.7, "mean_absolute_difference_as_percent_of_the_mean_size": 11.9, "mean_absolute_difference_in_changes_between_members_as_percent_of_their_mean_size": 20.5}}}, {"quantity": "the film's gap, in eV", "methods_and_checks": ["Single points, in VASP unless another code is named, on r²SCAN+rVV10 structures that the learned potential PET-MAD searched, at 0 K with static nuclei. One-shot HSE06 is HSE06's energy and levels on r²SCAN+rVV10's orbitals, without self-consistency. The crystals' ionisation energies in HSE06, one-shot or self-consistent, against 9 from photoemission on oxides and GaN: 7% off on average (our mark is 10%), and 3 are too large in size; the changes between them are 71% off (mark 50%), and 24 of 27 go the right way. This missed our marks. A search with twice the effort, from another seed, found a lower form, by over 0.02 J/m², in 0 of 40 bare films that keep their phase. The largest gain was 0.00 J/m², or 0% of their mean surface energy. The records give the forms so found, but a film with no such start may have missed as much. One-shot gaps are wider than self-consistent ones by 10% in TiO2, 32% in CeO2, and within 5% of them in our other compounds that had both."], "members": [{"member": "HfO2", "note": "It isn't the lowest form, as even at the crystal's own lattice a film that we count as having left this phase lies 0.35 J/m² lower in r²SCAN+rVV10.", "r²SCAN+rVV10": 4.29, "one-shot HSE06": 5.47, "HSE06": 5.36}, {"member": "ZrO2", "note": "It isn't the lowest form, as even at the crystal's own lattice a film that we count as having left this phase lies 0.31 J/m² lower in r²SCAN+rVV10.", "r²SCAN+rVV10": 4.06, "one-shot HSE06": 5.24, "HSE06": 5.13}, {"member": "Hf0.5Zr0.5O2", "note": "It isn't the lowest form, as even at the crystal's own lattice a film that we count as having left this phase lies 0.34 J/m² lower in r²SCAN+rVV10.", "r²SCAN+rVV10": 4.11, "one-shot HSE06": 5.31, "HSE06": 5.21}], "agreement": {"margin": 0.05, "all methods": {"on_each_member's_sign": {"agree": 3, "disagree": 0}, "on_each_pair's_order": {"agree": 2, "disagree": 0, "too_close_to_tell": 1}}, "one-shot HSE06 against r²SCAN+rVV10": {"on_each_member's_sign": {"agree": 3, "disagree": 0}, "on_each_pair's_order": {"agree": 2, "disagree": 0, "too_close_to_tell": 1}, "mean_difference": 1.19, "mean_absolute_difference_as_percent_of_the_mean_size": 28.6, "mean_absolute_difference_in_changes_between_members_as_percent_of_their_mean_size": 8.7}, "HSE06 against r²SCAN+rVV10": {"on_each_member's_sign": {"agree": 3, "disagree": 0}, "on_each_pair's_order": {"agree": 2, "disagree": 0, "too_close_to_tell": 1}, "mean_difference": 1.08, "mean_absolute_difference_as_percent_of_the_mean_size": 26.0, "mean_absolute_difference_in_changes_between_members_as_percent_of_their_mean_size": 13.0}}}, {"quantity": "the crystal's ionisation energy through the film's faces, as their mean, in eV", "methods_and_checks": ["Single points, in VASP unless another code is named, on r²SCAN+rVV10 structures that the learned potential PET-MAD searched, at 0 K with static nuclei. One-shot HSE06 is HSE06's energy and levels on r²SCAN+rVV10's orbitals, without self-consistency. The crystals' ionisation energies in HSE06, one-shot or self-consistent, against 9 from photoemission on oxides and GaN: 7% off on average (our mark is 10%), and 3 are too large in size; the changes between them are 71% off (mark 50%), and 24 of 27 go the right way. This missed our marks. A search with twice the effort, from another seed, found a lower form, by over 0.02 J/m², in 0 of 40 bare films that keep their phase. The largest gain was 0.00 J/m², or 0% of their mean surface energy. The records give the forms so found, but a film with no such start may have missed as much. One-shot gaps are wider than self-consistent ones by 10% in TiO2, 32% in CeO2, and within 5% of them in our other compounds that had both."], "members": [{"member": "HfO2", "note": "It isn't the lowest form, as even at the crystal's own lattice a film that we count as having left this phase lies 0.35 J/m² lower in r²SCAN+rVV10.", "r²SCAN+rVV10": 8.07, "one-shot HSE06": 8.83, "HSE06": 8.82}, {"member": "ZrO2", "note": "It isn't the lowest form, as even at the crystal's own lattice a film that we count as having left this phase lies 0.31 J/m² lower in r²SCAN+rVV10.", "r²SCAN+rVV10": 7.87, "one-shot HSE06": 8.62, "HSE06": 8.64}, {"member": "Hf0.5Zr0.5O2", "note": "It isn't the lowest form, as even at the crystal's own lattice a film that we count as having left this phase lies 0.34 J/m² lower in r²SCAN+rVV10.", "r²SCAN+rVV10": 7.94, "one-shot HSE06": 8.7, "HSE06": 8.7}], "agreement": {"margin": 0.05, "all methods": {"on_each_member's_sign": {"agree": 3, "disagree": 0}, "on_each_pair's_order": {"agree": 3, "disagree": 0}}, "one-shot HSE06 against r²SCAN+rVV10": {"on_each_member's_sign": {"agree": 3, "disagree": 0}, "on_each_pair's_order": {"agree": 3, "disagree": 0}, "mean_difference": 0.757, "mean_absolute_difference_as_percent_of_the_mean_size": 9.5, "mean_absolute_difference_in_changes_between_members_as_percent_of_their_mean_size": 5.0}, "HSE06 against r²SCAN+rVV10": {"on_each_member's_sign": {"agree": 3, "disagree": 0}, "on_each_pair's_order": {"agree": 3, "disagree": 0}, "mean_difference": 0.76, "mean_absolute_difference_as_percent_of_the_mean_size": 9.5, "mean_absolute_difference_in_changes_between_members_as_percent_of_their_mean_size": 10.0}}}, {"quantity": "the mean strain of the free lattice, in per cent", "methods_and_checks": ["Single points, in VASP unless another code is named, on r²SCAN+rVV10 structures that the learned potential PET-MAD searched, at 0 K with static nuclei. One-shot HSE06 is HSE06's energy and levels on r²SCAN+rVV10's orbitals, without self-consistency. It hasn't been checked against measurements. A search with twice the effort, from another seed, found a lower form, by over 0.02 J/m², in 0 of 40 bare films that keep their phase. The largest gain was 0.00 J/m², or 0% of their mean surface energy. The records give the forms so found, but a film with no such start may have missed as much."], "members": [{"member": "HfO2", "note": "It isn't the lowest form, as even at the crystal's own lattice a film that we count as having left this phase lies 0.35 J/m² lower in r²SCAN+rVV10.", "r²SCAN+rVV10": 0.29}, {"member": "ZrO2", "note": "It isn't the lowest form, as even at the crystal's own lattice a film that we count as having left this phase lies 0.31 J/m² lower in r²SCAN+rVV10.", "r²SCAN+rVV10": 0.34}, {"member": "Hf0.5Zr0.5O2", "note": "It isn't the lowest form, as even at the crystal's own lattice a film that we count as having left this phase lies 0.34 J/m² lower in r²SCAN+rVV10.", "r²SCAN+rVV10": 0.32}]}]}